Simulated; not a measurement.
{"formula": "Bi2MnPdO6", "space_group": "R3", "property": "infrared spectrum", "method": {"name": "r²SCAN+U (U = 1.7 eV on Mn), from the harmonic vibrations at Γ and the Born charges, with those charges from Berry phases, and with the electronic permittivity in HSE06", "program": "dft", "known_error": "In our tests of r²SCAN on 200 measured infrared and Raman lines of 41 crystals, half of the frequencies were within 1.6% and nine in ten within 7%, soft ones worst, but no intensity was compared with a measurement; none of those tests was on a magnet."}, "notes": ["In our tests HSE06's electronic permittivity was 5% below the measured one in MnO, and 7 to 25% below PBEsol+U's in four oxides.", "By symmetry, the optical modes are 9A + 9E, seen in both Raman and infrared spectra.", "Only a few kinds of bond are examined in naming a mode's motion, so it may also stretch others.", "The magnetic order has less symmetry than the atoms, and the modes are averaged over its domains, so any splitting that it causes is left out.", "The lines are at their harmonic, transverse frequencies. Stability away from Γ wasn't calculated. Intensities are areas, averaged over directions and for a mole of the formula as it's written. A relative one has the largest as 100. Brackets give the direction of the field that is absorbed. Only the main shares of the kinetic energy are given.", "r²SCAN can greatly overstate the polar distortion of a salt of Pb or Bi, and the frequencies and the static permittivity may then be well off.", "The values leave out spin–orbit coupling.", "The remaining notes are on the crystal's structure and ground state.", "In our tests on oxides, the gap in r²SCAN with a U missed measured ones by 0.5 eV on average, and was about as often too wide as too narrow.", "r²SCAN+U can choose the wrong magnetic order, or give one to a crystal that really has none."], "caution": "Some of these results are doubtful; see the notes after them.", "structure": {"cell": {"a": 5.662, "c": 13.944}, "sites": [["Bi", "3a", 0, 0, 0], ["Bi", "3a", 0, 0, 0.496], ["Mn", "3a", 0, 0, 0.2206], ["Pd", "3a", 0, 0, 0.7131], ["O", "9b", 0.0994, 0.3532, 0.7863], ["O", "9b", 0.1031, 0.7436, 0.2876]], "relaxed_in": "r²SCAN+U (U = 1.7 eV on Mn)", "starting_structure": "a calculated one from the Alexandria database"}, "values": {"infrared_active_lines": 18, "strongest_line_cm-1": 340, "its_intensity_km_per_mol": 1777, "total_intensity_km_per_mol": 8935, "highest_polar_longitudinal_frequency_cm-1": 571, "lines": [{"frequency_cm-1": 75, "symmetry": "E (⊥ c)", "relative_intensity": 30, "raman_active": true, "kinetic_energy": "Bi 79%"}, {"frequency_cm-1": 108, "symmetry": "A (∥ c)", "relative_intensity": 0, "raman_active": true, "kinetic_energy": "Bi 92%"}, {"frequency_cm-1": 130, "symmetry": "E (⊥ c)", "relative_intensity": 47, "raman_active": true, "kinetic_energy": "Bi 54%, O 19%, Pd 18%"}, {"frequency_cm-1": 144, "symmetry": "A (∥ c)", "relative_intensity": 29, "raman_active": true, "kinetic_energy": "Bi 34%, O 28%, Pd 26%"}, {"frequency_cm-1": 235, "symmetry": "E (⊥ c)", "relative_intensity": 13, "raman_active": true, "kinetic_energy": "O 84%"}, {"frequency_cm-1": 241, "symmetry": "A (∥ c)", "relative_intensity": 3, "raman_active": true, "kinetic_energy": "O 52%, Mn 22%, Pd 20%"}, {"frequency_cm-1": 250, "symmetry": "A (∥ c)", "relative_intensity": 27, "raman_active": true, "kinetic_energy": "O 48%, Mn 48%"}, {"frequency_cm-1": 255, "symmetry": "E (⊥ c)", "relative_intensity": 46, "raman_active": true, "kinetic_energy": "Mn 65%, O 22%"}, {"frequency_cm-1": 284, "symmetry": "A (∥ c)", "relative_intensity": 6, "raman_active": true, "kinetic_energy": "O 97%"}, {"frequency_cm-1": 293, "symmetry": "E (⊥ c)", "relative_intensity": 1, "raman_active": true, "kinetic_energy": "O 91%"}, {"frequency_cm-1": 340, "symmetry": "E (⊥ c)", "relative_intensity": 100, "raman_active": true, "kinetic_energy": "O 72%, Pd 26%"}, {"frequency_cm-1": 357, "symmetry": "A (∥ c)", "relative_intensity": 45, "raman_active": true, "kinetic_energy": "O 79%, Pd 21%"}, {"frequency_cm-1": 361, "symmetry": "E (⊥ c)", "relative_intensity": 8, "raman_active": true, "kinetic_energy": "O 99%"}, {"frequency_cm-1": 444, "symmetry": "A (∥ c)", "relative_intensity": 0, "raman_active": true, "kinetic_energy": "O 98%"}, {"frequency_cm-1": 451, "symmetry": "E (⊥ c)", "relative_intensity": 18, "raman_active": true, "kinetic_energy": "O 99%", "motion": "stretches Pd–O and Mn–O"}, {"frequency_cm-1": 468, "symmetry": "A (∥ c)", "relative_intensity": 0, "raman_active": true, "kinetic_energy": "O 97%", "motion": "stretches Pd–O and Mn–O"}, {"frequency_cm-1": 528, "symmetry": "A (∥ c)", "relative_intensity": 45, "raman_active": true, "kinetic_energy": "O 87%", "motion": "stretches Pd–O and Mn–O"}, {"frequency_cm-1": 534, "symmetry": "E (⊥ c)", "relative_intensity": 83, "raman_active": true, "kinetic_energy": "O 89%", "motion": "stretches Pd–O and Mn–O"}]}, "ground_state": {"method": "r²SCAN+U", "program": "dft", "energy_above_hull_meV_per_atom": 108, "magnetic_order": "antiferromagnetic"}, "notes_on_the_results": {"notes": ["The second strongest line, at 534 cm⁻¹, is 83% as strong as the strongest, so a small error could make them change places.", "The Born charges, as means over directions and each element's atoms, are 4.62 for Bi, 2.79 for Mn, 2.79 for Pd and −2.47 for O. A line's dipole needn't follow from the mean Born charges, since their principal values run from 3.19 to 5.39 for Bi and from −3.47 to −1.26 for O."]}, "run_times": {"this_property": ["r²SCAN+U finite-difference Γ-point phonons with their ground state (20 atoms, 168 k-points, spin-polarised): 60 min on 16 vCPUs (Intel Xeon).", "r²SCAN+U single point with Berry-phase polarisation, 61 runs (20 atoms, 196 k-points, spin-polarised): 31 s to 2.3 min each on 16 vCPUs, summing to 87 min.", "HSE06 single point (20 atoms, 32 k-points, spin-polarised): 2.1 min on 16 vCPUs (Intel Xeon).", "HSE06 DFPT permittivity and Born charges with their ground state (20 atoms, 32 k-points, further k-points of its own for the field's response, spin-polarised): 19 min on 32 vCPUs (AMD EPYC).", "Together these used 50 vCPU-hours."]}}